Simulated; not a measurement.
{"series": "F at the N vacancy of GaN in a stack of Si₃N₄ on the polar faces of GaN, by its depth at interface 1, the Ga face, (0001), of GaN under Si₃N₄", "what_changes": "its depth, and with it the local bonds and strain, which differ from site to site", "about": "These values are gathered from the members' own records, and the series may have further members that aren't given here. A pair of members is compared in the methods that have both. The methods disagree on it if two put it in opposite orders, each by more than any stated margin, and it's otherwise too close to tell if one is within that margin. Signs are counted likewise. A percentage is null where the mean size is within the margin. Agreement between methods doesn't show that they're right.", "quantities": [{"quantity": "the binding energy against the free atoms or radicals, in eV, with the Fermi level at mid-gap in GaN", "methods_and_checks": ["Plane-wave PAW DFT, with waves that fade out about a cutoff of 510 eV and end at 561, the one k-point (¼, ¼, ¼) and 0.01 eV of Gaussian smearing. The meta-GGA r²SCAN and the screened hybrid HSE06 each relaxed all the atoms, at a fixed lattice. The learned potential PET-MAD proposed the forms. Each defect is in its lowest held charge, and a group such as OH is whole unless a note says otherwise. A layer's band edges are calculated apart, in the same functional on a k-mesh, and lined up by the potential at its inner atoms. They are the bulk material's, and lack a thin layer's confinement, though a monolayer's are those of the lone sheet. A crystal's have r²SCAN's shift from spin–orbit coupling, which nothing else has, and a glass's lie in the tails of its bands. Against 10 measured activation energies of H₂'s reaction with dangling bonds and of the H's loss, with zero-point terms, HSE06 was 0.35 eV off on average (16% of their size). That missed our marks, but beat predicting no change between like cases. The others' mean misses were: HISS 0.36 eV (17%), r²SCAN 0.39 eV (18%). At the Si and Ge of a channel, its barriers counted from H₂ in the gas were on average 0.33 eV too low (21%), and its energies to free an H atom 0.48 eV too high (18%). Some of the measured barriers count from H₂ dissolved in the oxide, which could move that first error by 0.1 eV (6%) either way. Those are all in Si, SiGe, SiC or SiO₂, and no other material's, passivant's or step's energy was checked. r²SCAN's anharmonic X–H stretches were on average 2.6% from 12 measured ones, some of them on free surfaces. That failed our check, as it did no better between like cases than predicting no change. Against 10 measured levels of dangling bonds at Si and SiC under SiO₂, HSE06 was 0.58 eV off on average (28% of the gap). That failed our check, as it did no better between like cases than predicting no change. On Si its +1/0 levels were on average 0.31 eV too low (28%), and its 0/−1 levels 0.13 eV too high (12%). On SiC those of a C adatom over a second-layer C, which may not be the measured centre, were 2.01 eV too high (62%). On the hollow site, which was tried afterwards, its +1/0 level was 0.43 eV too low (13%), and its 0/−1 level 0.92 eV too high (28%). Against 46 measured levels of main-group defects in bulk crystals, placed in the middle of such stacks' channels, HSE06 gave a value for 43, and was 0.13 eV off on average (7% of the gap). That missed our marks, but beat predicting no change between like cases. Against 24 measured levels of transition metals placed likewise, HSE06 was 0.18 eV off on average (13% of the gap). That passed our check. Against 9 measured levels in insulators, which are less surely assigned, HSE06 gave a value for 7, and was 0.54 eV off on average (8% of the insulator's calculated gap), mostly too low. That missed our marks, but beat predicting no change between like cases. Against 36 measured valence offsets at insulators, HSE06 was 0.73 eV off on average (36% of their size), mostly too low. That missed our marks, but beat predicting no change between like cases. HSE06's isotropic hyperfine couplings were a median of 22% from 9 measured ones. That missed our marks, but beat predicting no change between like cases. For Si₃N₄ on the polar faces of GaN, the HSE06 barrier for holes from amorphous Si₃N₄ into GaN, at its (0001) face, is 0.10 eV (23%) over the median of 4 laboratories' measurements, which span 1.6 eV. For Si₃N₄ on the polar faces of GaN, the HSE06 barrier for holes from GaN into amorphous Si₃N₄, at its (000-1) face, is 0.51 eV (11% of the latter layer's calculated gap) under the median of 2 laboratories' measurements. At the nitride's K centre (a dangling bond on Si with three N behind it), HSE06 had the neutral's spin on that Si, as measured, at 6 of 6 sites, and the measured negative U at 2 of 6 sites (with no value at 1). The mean of its two levels was 1.22 eV too low (27% of the gap). This is no independent check. "], "members": [{"member": "at a depth of 1.4 Å (N133, which was bonded to four Ga)", "note": "At mid-gap HSE06 has the charge +1 when bare, and +2 with the passivant. ", "HSE06": 4.93, "HISS": 5.23, "r²SCAN": 5.09}, {"member": "at a depth of 3.9 Å (N104, which was bonded to four Ga)", "note": "At mid-gap HSE06 has the charge +1 when bare, and +2 with the passivant.", "HSE06": 5.01, "HISS": 5.29, "r²SCAN": 5.16}, {"member": "at a depth of 6.5 Å (N71, which was bonded to four Ga)", "note": "At mid-gap HSE06 has the charge +1 when bare, and +2 with the passivant.", "HSE06": 4.88, "HISS": 5.16, "r²SCAN": 5.04}], "agreement": {"margin": 0.05, "all methods": {"on_each_member's_sign": {"agree": 3, "disagree": 0}, "on_each_pair's_order": {"agree": 2, "disagree": 0, "too_close_to_tell": 1}}, "HISS against HSE06": {"on_each_member's_sign": {"agree": 3, "disagree": 0}, "on_each_pair's_order": {"agree": 2, "disagree": 0, "too_close_to_tell": 1}, "mean_difference": 0.287, "mean_absolute_difference_as_percent_of_the_mean_size": 5.8, "mean_absolute_difference_in_changes_between_members_as_percent_of_their_mean_size": 15.4}, "r²SCAN against HSE06": {"on_each_member's_sign": {"agree": 3, "disagree": 0}, "on_each_pair's_order": {"agree": 2, "disagree": 0, "too_close_to_tell": 1}, "mean_difference": 0.157, "mean_absolute_difference_as_percent_of_the_mean_size": 3.2, "mean_absolute_difference_in_changes_between_members_as_percent_of_their_mean_size": 7.7}}}, {"quantity": "the energy that passivation takes up, in eV, with atoms exchanged with their elements and the Fermi level at mid-gap in GaN", "methods_and_checks": ["Plane-wave PAW DFT, with waves that fade out about a cutoff of 510 eV and end at 561, the one k-point (¼, ¼, ¼) and 0.01 eV of Gaussian smearing. The meta-GGA r²SCAN and the screened hybrid HSE06 each relaxed all the atoms, at a fixed lattice. The learned potential PET-MAD proposed the forms. Each defect is in its lowest held charge, and a group such as OH is whole unless a note says otherwise. A layer's band edges are calculated apart, in the same functional on a k-mesh, and lined up by the potential at its inner atoms. They are the bulk material's, and lack a thin layer's confinement, though a monolayer's are those of the lone sheet. A crystal's have r²SCAN's shift from spin–orbit coupling, which nothing else has, and a glass's lie in the tails of its bands. Against 10 measured activation energies of H₂'s reaction with dangling bonds and of the H's loss, with zero-point terms, HSE06 was 0.35 eV off on average (16% of their size). That missed our marks, but beat predicting no change between like cases. The others' mean misses were: HISS 0.36 eV (17%), r²SCAN 0.39 eV (18%). At the Si and Ge of a channel, its barriers counted from H₂ in the gas were on average 0.33 eV too low (21%), and its energies to free an H atom 0.48 eV too high (18%). Some of the measured barriers count from H₂ dissolved in the oxide, which could move that first error by 0.1 eV (6%) either way. Those are all in Si, SiGe, SiC or SiO₂, and no other material's, passivant's or step's energy was checked. r²SCAN's anharmonic X–H stretches were on average 2.6% from 12 measured ones, some of them on free surfaces. That failed our check, as it did no better between like cases than predicting no change. Against 10 measured levels of dangling bonds at Si and SiC under SiO₂, HSE06 was 0.58 eV off on average (28% of the gap). That failed our check, as it did no better between like cases than predicting no change. On Si its +1/0 levels were on average 0.31 eV too low (28%), and its 0/−1 levels 0.13 eV too high (12%). On SiC those of a C adatom over a second-layer C, which may not be the measured centre, were 2.01 eV too high (62%). On the hollow site, which was tried afterwards, its +1/0 level was 0.43 eV too low (13%), and its 0/−1 level 0.92 eV too high (28%). Against 46 measured levels of main-group defects in bulk crystals, placed in the middle of such stacks' channels, HSE06 gave a value for 43, and was 0.13 eV off on average (7% of the gap). That missed our marks, but beat predicting no change between like cases. Against 24 measured levels of transition metals placed likewise, HSE06 was 0.18 eV off on average (13% of the gap). That passed our check. Against 9 measured levels in insulators, which are less surely assigned, HSE06 gave a value for 7, and was 0.54 eV off on average (8% of the insulator's calculated gap), mostly too low. That missed our marks, but beat predicting no change between like cases. Against 36 measured valence offsets at insulators, HSE06 was 0.73 eV off on average (36% of their size), mostly too low. That missed our marks, but beat predicting no change between like cases. HSE06's isotropic hyperfine couplings were a median of 22% from 9 measured ones. That missed our marks, but beat predicting no change between like cases. For Si₃N₄ on the polar faces of GaN, the HSE06 barrier for holes from amorphous Si₃N₄ into GaN, at its (0001) face, is 0.10 eV (23%) over the median of 4 laboratories' measurements, which span 1.6 eV. For Si₃N₄ on the polar faces of GaN, the HSE06 barrier for holes from GaN into amorphous Si₃N₄, at its (000-1) face, is 0.51 eV (11% of the latter layer's calculated gap) under the median of 2 laboratories' measurements. At the nitride's K centre (a dangling bond on Si with three N behind it), HSE06 had the neutral's spin on that Si, as measured, at 6 of 6 sites, and the measured negative U at 2 of 6 sites (with no value at 1). The mean of its two levels was 1.22 eV too low (27% of the gap). This is no independent check. "], "members": [{"member": "at a depth of 1.4 Å (N133, which was bonded to four Ga)", "note": "At mid-gap HSE06 has the charge +1 when bare, and +2 with the passivant. ", "HSE06": -4.15, "HISS": -4.58, "r²SCAN": -4.23}, {"member": "at a depth of 3.9 Å (N104, which was bonded to four Ga)", "note": "At mid-gap HSE06 has the charge +1 when bare, and +2 with the passivant.", "HSE06": -4.23, "HISS": -4.64, "r²SCAN": -4.3}, {"member": "at a depth of 6.5 Å (N71, which was bonded to four Ga)", "note": "At mid-gap HSE06 has the charge +1 when bare, and +2 with the passivant.", "HSE06": -4.11, "HISS": -4.51, "r²SCAN": -4.18}], "agreement": {"margin": 0.05, "all methods": {"on_each_member's_sign": {"agree": 3, "disagree": 0}, "on_each_pair's_order": {"agree": 2, "disagree": 0, "too_close_to_tell": 1}}, "HISS against HSE06": {"on_each_member's_sign": {"agree": 3, "disagree": 0}, "on_each_pair's_order": {"agree": 2, "disagree": 0, "too_close_to_tell": 1}, "mean_difference": -0.413, "mean_absolute_difference_as_percent_of_the_mean_size": 9.9, "mean_absolute_difference_in_changes_between_members_as_percent_of_their_mean_size": 25.0}, "r²SCAN against HSE06": {"on_each_member's_sign": {"agree": 3, "disagree": 0}, "on_each_pair's_order": {"agree": 2, "disagree": 0, "too_close_to_tell": 1}, "mean_difference": -0.0733, "mean_absolute_difference_as_percent_of_the_mean_size": 1.8, "mean_absolute_difference_in_changes_between_members_as_percent_of_their_mean_size": 8.3}}}, {"quantity": "the level +2/+1 with the passivant, in eV over the valence edge of GaN", "methods_and_checks": ["Plane-wave PAW DFT, with waves that fade out about a cutoff of 510 eV and end at 561, the one k-point (¼, ¼, ¼) and 0.01 eV of Gaussian smearing. The meta-GGA r²SCAN and the screened hybrid HSE06 each relaxed all the atoms, at a fixed lattice. The learned potential PET-MAD proposed the forms. Each defect is in its lowest held charge, and a group such as OH is whole unless a note says otherwise. A layer's band edges are calculated apart, in the same functional on a k-mesh, and lined up by the potential at its inner atoms. They are the bulk material's, and lack a thin layer's confinement, though a monolayer's are those of the lone sheet. A crystal's have r²SCAN's shift from spin–orbit coupling, which nothing else has, and a glass's lie in the tails of its bands. Against 10 measured activation energies of H₂'s reaction with dangling bonds and of the H's loss, with zero-point terms, HSE06 was 0.35 eV off on average (16% of their size). That missed our marks, but beat predicting no change between like cases. The others' mean misses were: HISS 0.36 eV (17%), r²SCAN 0.39 eV (18%). At the Si and Ge of a channel, its barriers counted from H₂ in the gas were on average 0.33 eV too low (21%), and its energies to free an H atom 0.48 eV too high (18%). Some of the measured barriers count from H₂ dissolved in the oxide, which could move that first error by 0.1 eV (6%) either way. Those are all in Si, SiGe, SiC or SiO₂, and no other material's, passivant's or step's energy was checked. r²SCAN's anharmonic X–H stretches were on average 2.6% from 12 measured ones, some of them on free surfaces. That failed our check, as it did no better between like cases than predicting no change. Against 10 measured levels of dangling bonds at Si and SiC under SiO₂, HSE06 was 0.58 eV off on average (28% of the gap). That failed our check, as it did no better between like cases than predicting no change. On Si its +1/0 levels were on average 0.31 eV too low (28%), and its 0/−1 levels 0.13 eV too high (12%). On SiC those of a C adatom over a second-layer C, which may not be the measured centre, were 2.01 eV too high (62%). On the hollow site, which was tried afterwards, its +1/0 level was 0.43 eV too low (13%), and its 0/−1 level 0.92 eV too high (28%). Against 46 measured levels of main-group defects in bulk crystals, placed in the middle of such stacks' channels, HSE06 gave a value for 43, and was 0.13 eV off on average (7% of the gap). That missed our marks, but beat predicting no change between like cases. Against 24 measured levels of transition metals placed likewise, HSE06 was 0.18 eV off on average (13% of the gap). That passed our check. Against 9 measured levels in insulators, which are less surely assigned, HSE06 gave a value for 7, and was 0.54 eV off on average (8% of the insulator's calculated gap), mostly too low. That missed our marks, but beat predicting no change between like cases. Against 36 measured valence offsets at insulators, HSE06 was 0.73 eV off on average (36% of their size), mostly too low. That missed our marks, but beat predicting no change between like cases. HSE06's isotropic hyperfine couplings were a median of 22% from 9 measured ones. That missed our marks, but beat predicting no change between like cases. For Si₃N₄ on the polar faces of GaN, the HSE06 barrier for holes from amorphous Si₃N₄ into GaN, at its (0001) face, is 0.10 eV (23%) over the median of 4 laboratories' measurements, which span 1.6 eV. For Si₃N₄ on the polar faces of GaN, the HSE06 barrier for holes from GaN into amorphous Si₃N₄, at its (000-1) face, is 0.51 eV (11% of the latter layer's calculated gap) under the median of 2 laboratories' measurements. At the nitride's K centre (a dangling bond on Si with three N behind it), HSE06 had the neutral's spin on that Si, as measured, at 6 of 6 sites, and the measured negative U at 2 of 6 sites (with no value at 1). The mean of its two levels was 1.22 eV too low (27% of the gap). This is no independent check. "], "members": [{"member": "at a depth of 1.4 Å (N133, which was bonded to four Ga)", "note": "In HSE06 these two charges are never the lowest together. ", "HSE06": 2.93, "HISS": 3.43, "TASK": 2.72, "r²SCAN": 2.33}, {"member": "at a depth of 3.9 Å (N104, which was bonded to four Ga)", "note": "In HSE06 these two charges are never the lowest together.", "HSE06": 2.67, "HISS": 3.14, "TASK": 2.42, "r²SCAN": 2.06}, {"member": "at a depth of 6.5 Å (N71, which was bonded to four Ga)", "note": "In HSE06 these two charges are never the lowest together.", "HSE06": 2.88, "HISS": 3.35, "TASK": 2.69, "r²SCAN": 2.28}], "agreement": {"margin": 0.05, "HISS against HSE06": {"on_each_member's_sign": {"agree": 3, "disagree": 0}, "on_each_pair's_order": {"agree": 2, "disagree": 0, "too_close_to_tell": 1}, "mean_difference": 0.48, "mean_absolute_difference_as_percent_of_the_mean_size": 17.0, "mean_absolute_difference_in_changes_between_members_as_percent_of_their_mean_size": 11.5}, "TASK against HSE06": {"on_each_member's_sign": {"agree": 3, "disagree": 0}, "on_each_pair's_order": {"agree": 2, "disagree": 0, "too_close_to_tell": 1}, "mean_difference": -0.217, "mean_absolute_difference_as_percent_of_the_mean_size": 7.7, "mean_absolute_difference_in_changes_between_members_as_percent_of_their_mean_size": 23.1}, "r²SCAN against HSE06": {"on_each_member's_sign": {"agree": 3, "disagree": 0}, "on_each_pair's_order": {"agree": 2, "disagree": 0, "too_close_to_tell": 1}, "mean_difference": -0.603, "mean_absolute_difference_as_percent_of_the_mean_size": 21.3, "mean_absolute_difference_in_changes_between_members_as_percent_of_their_mean_size": 3.8}}}, {"quantity": "the level +2/0 with the passivant, in eV over the valence edge of GaN", "methods_and_checks": ["Plane-wave PAW DFT, with waves that fade out about a cutoff of 510 eV and end at 561, the one k-point (¼, ¼, ¼) and 0.01 eV of Gaussian smearing. The meta-GGA r²SCAN and the screened hybrid HSE06 each relaxed all the atoms, at a fixed lattice. The learned potential PET-MAD proposed the forms. Each defect is in its lowest held charge, and a group such as OH is whole unless a note says otherwise. A layer's band edges are calculated apart, in the same functional on a k-mesh, and lined up by the potential at its inner atoms. They are the bulk material's, and lack a thin layer's confinement, though a monolayer's are those of the lone sheet. A crystal's have r²SCAN's shift from spin–orbit coupling, which nothing else has, and a glass's lie in the tails of its bands. Against 10 measured activation energies of H₂'s reaction with dangling bonds and of the H's loss, with zero-point terms, HSE06 was 0.35 eV off on average (16% of their size). That missed our marks, but beat predicting no change between like cases. The others' mean misses were: HISS 0.36 eV (17%), r²SCAN 0.39 eV (18%). At the Si and Ge of a channel, its barriers counted from H₂ in the gas were on average 0.33 eV too low (21%), and its energies to free an H atom 0.48 eV too high (18%). Some of the measured barriers count from H₂ dissolved in the oxide, which could move that first error by 0.1 eV (6%) either way. Those are all in Si, SiGe, SiC or SiO₂, and no other material's, passivant's or step's energy was checked. r²SCAN's anharmonic X–H stretches were on average 2.6% from 12 measured ones, some of them on free surfaces. That failed our check, as it did no better between like cases than predicting no change. Against 10 measured levels of dangling bonds at Si and SiC under SiO₂, HSE06 was 0.58 eV off on average (28% of the gap). That failed our check, as it did no better between like cases than predicting no change. On Si its +1/0 levels were on average 0.31 eV too low (28%), and its 0/−1 levels 0.13 eV too high (12%). On SiC those of a C adatom over a second-layer C, which may not be the measured centre, were 2.01 eV too high (62%). On the hollow site, which was tried afterwards, its +1/0 level was 0.43 eV too low (13%), and its 0/−1 level 0.92 eV too high (28%). Against 46 measured levels of main-group defects in bulk crystals, placed in the middle of such stacks' channels, HSE06 gave a value for 43, and was 0.13 eV off on average (7% of the gap). That missed our marks, but beat predicting no change between like cases. Against 24 measured levels of transition metals placed likewise, HSE06 was 0.18 eV off on average (13% of the gap). That passed our check. Against 9 measured levels in insulators, which are less surely assigned, HSE06 gave a value for 7, and was 0.54 eV off on average (8% of the insulator's calculated gap), mostly too low. That missed our marks, but beat predicting no change between like cases. Against 36 measured valence offsets at insulators, HSE06 was 0.73 eV off on average (36% of their size), mostly too low. That missed our marks, but beat predicting no change between like cases. HSE06's isotropic hyperfine couplings were a median of 22% from 9 measured ones. That missed our marks, but beat predicting no change between like cases. For Si₃N₄ on the polar faces of GaN, the HSE06 barrier for holes from amorphous Si₃N₄ into GaN, at its (0001) face, is 0.10 eV (23%) over the median of 4 laboratories' measurements, which span 1.6 eV. For Si₃N₄ on the polar faces of GaN, the HSE06 barrier for holes from GaN into amorphous Si₃N₄, at its (000-1) face, is 0.51 eV (11% of the latter layer's calculated gap) under the median of 2 laboratories' measurements. At the nitride's K centre (a dangling bond on Si with three N behind it), HSE06 had the neutral's spin on that Si, as measured, at 6 of 6 sites, and the measured negative U at 2 of 6 sites (with no value at 1). The mean of its two levels was 1.22 eV too low (27% of the gap). This is no independent check. "], "members": [{"member": "at a depth of 1.4 Å (N133, which was bonded to four Ga)", "HSE06": 2.62, "HISS": 3.1, "TASK": 2.34, "r²SCAN": 2.04}, {"member": "at a depth of 3.9 Å (N104, which was bonded to four Ga)", "HSE06": 2.53, "HISS": 3.0, "TASK": 2.24, "r²SCAN": 1.95}, {"member": "at a depth of 6.5 Å (N71, which was bonded to four Ga)", "HSE06": 2.6, "HISS": 3.06, "TASK": 2.32, "r²SCAN": 2.02}], "agreement": {"margin": 0.05, "HISS against HSE06": {"on_each_member's_sign": {"agree": 3, "disagree": 0}, "on_each_pair's_order": {"agree": 2, "disagree": 0, "too_close_to_tell": 1}, "mean_difference": 0.47, "mean_absolute_difference_as_percent_of_the_mean_size": 18.2, "mean_absolute_difference_in_changes_between_members_as_percent_of_their_mean_size": 22.2}, "TASK against HSE06": {"on_each_member's_sign": {"agree": 3, "disagree": 0}, "on_each_pair's_order": {"agree": 2, "disagree": 0, "too_close_to_tell": 1}, "mean_difference": -0.283, "mean_absolute_difference_as_percent_of_the_mean_size": 11.0, "mean_absolute_difference_in_changes_between_members_as_percent_of_their_mean_size": 11.1}, "r²SCAN against HSE06": {"on_each_member's_sign": {"agree": 3, "disagree": 0}, "on_each_pair's_order": {"agree": 2, "disagree": 0, "too_close_to_tell": 1}, "mean_difference": -0.58, "mean_absolute_difference_as_percent_of_the_mean_size": 22.5, "mean_absolute_difference_in_changes_between_members_as_percent_of_their_mean_size": 0.0}}}, {"quantity": "the level +1/0 with the passivant, in eV over the valence edge of GaN", "methods_and_checks": ["Plane-wave PAW DFT, with waves that fade out about a cutoff of 510 eV and end at 561, the one k-point (¼, ¼, ¼) and 0.01 eV of Gaussian smearing. The meta-GGA r²SCAN and the screened hybrid HSE06 each relaxed all the atoms, at a fixed lattice. The learned potential PET-MAD proposed the forms. Each defect is in its lowest held charge, and a group such as OH is whole unless a note says otherwise. A layer's band edges are calculated apart, in the same functional on a k-mesh, and lined up by the potential at its inner atoms. They are the bulk material's, and lack a thin layer's confinement, though a monolayer's are those of the lone sheet. A crystal's have r²SCAN's shift from spin–orbit coupling, which nothing else has, and a glass's lie in the tails of its bands. Against 10 measured activation energies of H₂'s reaction with dangling bonds and of the H's loss, with zero-point terms, HSE06 was 0.35 eV off on average (16% of their size). That missed our marks, but beat predicting no change between like cases. The others' mean misses were: HISS 0.36 eV (17%), r²SCAN 0.39 eV (18%). At the Si and Ge of a channel, its barriers counted from H₂ in the gas were on average 0.33 eV too low (21%), and its energies to free an H atom 0.48 eV too high (18%). Some of the measured barriers count from H₂ dissolved in the oxide, which could move that first error by 0.1 eV (6%) either way. Those are all in Si, SiGe, SiC or SiO₂, and no other material's, passivant's or step's energy was checked. r²SCAN's anharmonic X–H stretches were on average 2.6% from 12 measured ones, some of them on free surfaces. That failed our check, as it did no better between like cases than predicting no change. Against 10 measured levels of dangling bonds at Si and SiC under SiO₂, HSE06 was 0.58 eV off on average (28% of the gap). That failed our check, as it did no better between like cases than predicting no change. On Si its +1/0 levels were on average 0.31 eV too low (28%), and its 0/−1 levels 0.13 eV too high (12%). On SiC those of a C adatom over a second-layer C, which may not be the measured centre, were 2.01 eV too high (62%). On the hollow site, which was tried afterwards, its +1/0 level was 0.43 eV too low (13%), and its 0/−1 level 0.92 eV too high (28%). Against 46 measured levels of main-group defects in bulk crystals, placed in the middle of such stacks' channels, HSE06 gave a value for 43, and was 0.13 eV off on average (7% of the gap). That missed our marks, but beat predicting no change between like cases. Against 24 measured levels of transition metals placed likewise, HSE06 was 0.18 eV off on average (13% of the gap). That passed our check. Against 9 measured levels in insulators, which are less surely assigned, HSE06 gave a value for 7, and was 0.54 eV off on average (8% of the insulator's calculated gap), mostly too low. That missed our marks, but beat predicting no change between like cases. Against 36 measured valence offsets at insulators, HSE06 was 0.73 eV off on average (36% of their size), mostly too low. That missed our marks, but beat predicting no change between like cases. HSE06's isotropic hyperfine couplings were a median of 22% from 9 measured ones. That missed our marks, but beat predicting no change between like cases. For Si₃N₄ on the polar faces of GaN, the HSE06 barrier for holes from amorphous Si₃N₄ into GaN, at its (0001) face, is 0.10 eV (23%) over the median of 4 laboratories' measurements, which span 1.6 eV. For Si₃N₄ on the polar faces of GaN, the HSE06 barrier for holes from GaN into amorphous Si₃N₄, at its (000-1) face, is 0.51 eV (11% of the latter layer's calculated gap) under the median of 2 laboratories' measurements. At the nitride's K centre (a dangling bond on Si with three N behind it), HSE06 had the neutral's spin on that Si, as measured, at 6 of 6 sites, and the measured negative U at 2 of 6 sites (with no value at 1). The mean of its two levels was 1.22 eV too low (27% of the gap). This is no independent check. "], "members": [{"member": "at a depth of 1.4 Å (N133, which was bonded to four Ga)", "note": "In HSE06 these two charges are never the lowest together. ", "HSE06": 2.31, "HISS": 2.77, "TASK": 1.96, "r²SCAN": 1.74}, {"member": "at a depth of 3.9 Å (N104, which was bonded to four Ga)", "note": "In HSE06 these two charges are never the lowest together.", "HSE06": 2.39, "HISS": 2.86, "TASK": 2.06, "r²SCAN": 1.84}, {"member": "at a depth of 6.5 Å (N71, which was bonded to four Ga)", "note": "In HSE06 these two charges are never the lowest together.", "HSE06": 2.32, "HISS": 2.77, "TASK": 1.95, "r²SCAN": 1.76}], "agreement": {"margin": 0.05, "HISS against HSE06": {"on_each_member's_sign": {"agree": 3, "disagree": 0}, "on_each_pair's_order": {"agree": 2, "disagree": 0, "too_close_to_tell": 1}, "mean_difference": 0.46, "mean_absolute_difference_as_percent_of_the_mean_size": 19.7, "mean_absolute_difference_in_changes_between_members_as_percent_of_their_mean_size": 25.0}, "TASK against HSE06": {"on_each_member's_sign": {"agree": 3, "disagree": 0}, "on_each_pair's_order": {"agree": 2, "disagree": 0, "too_close_to_tell": 1}, "mean_difference": -0.35, "mean_absolute_difference_as_percent_of_the_mean_size": 15.0, "mean_absolute_difference_in_changes_between_members_as_percent_of_their_mean_size": 50.0}, "r²SCAN against HSE06": {"on_each_member's_sign": {"agree": 3, "disagree": 0}, "on_each_pair's_order": {"agree": 2, "disagree": 0, "too_close_to_tell": 1}, "mean_difference": -0.56, "mean_absolute_difference_as_percent_of_the_mean_size": 23.9, "mean_absolute_difference_in_changes_between_members_as_percent_of_their_mean_size": 25.0}}}]}